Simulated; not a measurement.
{"formula": "Na2CoS2", "space_group": "Ibam", "property": "band gap and magnetic moments under pressure", "method": {"name": "r²SCAN, from cells of slightly less and more volume with the shape and atoms relaxed, at 0 K", "program": "dft", "known_error": "In our tests of r²SCAN on nine mostly stiff crystals without moments, the gap's dE/d ln V was on average 1.0 eV from the measured one and its dE/dP 7 meV per GPa, though a soft crystal's error per GPa can be many times that, and those tests say nothing of a magnet's slopes."}, "notes": ["The remaining notes are on the crystal's structure and ground state.", "r²SCAN can choose the wrong magnetic order, or give one to a crystal that really has none."], "caution": "The crystal's structure or ground state is in some doubt; see the notes after the results.", "structure": {"cell": {"a": 6.284, "b": 11.207, "c": 5.743}, "sites": [["Na", "8j", 0.1557, 0.3563, 0], ["Co", "4a", 0, 0, 0.25], ["S", "8j", 0.2079, 0.1096, 0]], "relaxed_in": "r²SCAN", "starting_structure": "a calculated one from the Materials Project"}, "values": {"gap_slope_with_pressure_meV_per_GPa": -38.9, "gap_slope_with_log_volume_eV": 1.45, "least_direct_gap_slope_with_log_volume_eV": 1.63, "log_moment_slope_with_log_volume": 0.29, "hydrostatic_bulk_modulus_GPa": 37.1}, "ground_state": {"method": "r²SCAN", "program": "dft", "energy_above_hull_meV_per_atom": 1, "band_gap_eV": 1.35, "magnetic_order": "antiferromagnetic"}, "notes_on_the_results": {"notes": ["With 2% less and more volume (steps of 0.02 in ln V), and the shape and atoms relaxed, in the same magnetic order, the pressure changes by +0.78 and −0.71 GPa, which is a bulk modulus of 37.1 GPa. Each 1% of volume changes a by 0.35%, b by 0.26% and c by 0.39%.", "The r²SCAN gap changes by −29 meV when squeezed and by +29 meV when stretched, so dE/d ln V is 1.45 eV and dE/dP is −38.9 meV per GPa.", "The least direct gap changes by −33 meV when squeezed and by +32 meV when stretched, so its dE/d ln V is 1.63 eV and its dE/dP is −43.8 meV per GPa.", "The integral of the spin density's size, which is 0.50 μB per atom, changes by −0.59% when squeezed and by +0.56% when stretched, so d ln m/d ln V is 0.29.", "The remaining notes are on the crystal's structure and ground state.", "Without a U, the gap in r²SCAN of a compound with moments on an open d shell can be several times too narrow."]}, "run_times": {"this_property": ["r²SCAN relaxation in a fixed cell, 8 runs (10 atoms, 200 k-points, spin-polarised): from 13 s (1 step) to 25 s (4 steps) on 16 vCPUs, summing to 2.2 min.", "r²SCAN single point with band energies, 3 runs (10 atoms, 200 k-points, bands at 38 k-points, spin-polarised): 13 to 15 s each on 16 vCPUs (AMD EPYC), summing to 43 s.", "Together these used 46 vCPU-minutes."]}}